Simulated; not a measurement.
{"formula": "ZnInGa6", "space_group": "Pmm2", "property": "orbital make-up of the electronic states", "method": {"name": "r²SCAN, with Löwdin's projections of the states", "program": "our DFT code", "known_error": "In our tests on 61 crystals, our DFT code and VASP agreed within 0.05 eV on a centre and 1 point on a share nine times in ten, but another choice of orbitals often changes a share by 10 to 60% of itself, and typically moves a centre by 0.1 eV, or by 0.3 for an early metal's d and 0.7 for a metal's p."}, "notes": ["Our DFT code projects the states on free atoms' orbitals, made orthogonal by Löwdin's method, and our own script averages over energy, so counts and shares are approximate.", "A shell's centre is the mean energy of the middle 80% of its filled states, over all its element's atoms, and its marks are the means around their 10% and 90% points. Its count includes its share of the bonds, so a formally empty shell has one too.", "In our tests against measurement (in arXiv:1505.05245 and arXiv:2007.11150), r²SCAN put the d states of Zn and Cd 1.6 to 3.2 eV too high.", "Energies are from the Fermi level, and states are counted down to −17 eV. A shell may have gaps between its marks, so its centre is a mean and needn't be a level. Weight in a distant band can pull a mark far out, and the centre too.", "Densities of states are of both spins, and are converged to about 5%, except beside narrow peaks and in dips. Those at the Fermi level are averaged over about 0.1 eV, so beside a steep edge they take in its tail.", "The rest of the states lies in shells that aren't named, such as most elements' outer s, or in no orbital, as between the atoms. Most metals' empty p shells aren't projected on, so their neighbours' counts and shares take in part of that weight.", "These states are calculated without spin–orbit coupling, which would split In 5p."], "structure": {"cell": {"a": 2.753, "b": 8.348, "c": 7.228}, "sites": [["Zn", "1a", 0, 0, 0], ["In", "1d", 0.5, 0.5, 0.3248], ["Ga", "1b", 0, 0.5, 0.9597], ["Ga", "1c", 0.5, 0, 0.3169], ["Ga", "2g", 0, 0.2297, 0.5077], ["Ga", "2h", 0.5, 0.2368, 0.8351]], "relaxed_in": "r²SCAN", "starting_structure": "a calculated one from the Alexandria database"}, "values": {"filled_shells": {"Zn 3d": {"electrons_per_atom": 9.9, "centre_eV": -7.68, "lower_mark_eV": -8.0, "upper_mark_eV": -7.3}, "In 5s": {"electrons_per_atom": 1.0, "centre_eV": -5.52, "lower_mark_eV": -9.6, "upper_mark_eV": -1.0}, "In 5p": {"electrons_per_atom": 1.8, "centre_eV": -3.9, "lower_mark_eV": -8.8, "upper_mark_eV": -0.7}, "Ga 4s": {"electrons_per_atom": 1.2, "centre_eV": -5.83, "lower_mark_eV": -10.0, "upper_mark_eV": -1.2}, "Ga 4p": {"electrons_per_atom": 2.0, "centre_eV": -3.89, "lower_mark_eV": -8.7, "upper_mark_eV": -0.7}}, "states_at_the_fermi_level_per_eV_per_atom": 0.34, "mean_states_per_eV_per_atom_in_ranges_from_the_fermi_level": {"−1.5 to 0 eV": 0.37, "−0.3 to 0 eV": 0.34, "0 to 0.3 eV": 0.34, "0 to 1.5 eV": 0.32}, "shares_at_the_fermi_level_percent": {"Ga 4p": 62, "Ga 4s": 18, "In 5p": 9, "In 5s": 3, "the rest": 7}, "states_at_the_fermi_level_per_eV_per_atom_of_its_element": {"Zn 3d": 0.012, "In 5s": 0.092, "In 5p": 0.24, "Ga 4s": 0.083, "Ga 4p": 0.28}}, "ground_state": {"method": "r²SCAN", "program": "our DFT code", "energy_above_hull_meV_per_atom": 104, "magnetic_order": "none"}, "notes_on_the_results": {"notes": ["Within 1.5 eV of the Fermi level the density of states, per eV and atom and averaged over about 0.1 eV, is highest (0.42) at the lower end of that range. Within 1.5 eV of the Fermi level it is lowest (0.27) at +1.05 eV."]}, "run_times": {"this_property": ["Our DFT code, r²SCAN single point with density of states (8 atoms, 325 k-points, 1,728-point k-mesh for the density of states): 44 s on 16 vCPUs (Intel Xeon)."]}}